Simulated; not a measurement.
{"formula": "C18H16N14O2Zn", "space_group": "P-1", "property": "spin–orbit splittings at the band edges", "method": {"name": "r²SCAN with spin–orbit coupling", "program": "dft", "known_error": "In our tests on 11 semiconductors with no atom heavier than tellurium, r²SCAN's split-off energies were typically 5% under the measured ones (in Carrier and Wei, arXiv:cond-mat/0403409), while its gaps are usually too narrow, and its spin splittings have had only one test against measurement (Sakano et al., arXiv:1205.3005)."}, "notes": ["The bands, and so the gap, were made self-consistent with spin–orbit coupling, with no atom moved.", "The crystal has an inversion, which with time reversal keeps every level twofold, so no band's spins are split.", "Coordinates of k are in the reciprocal axes of the conventional cell.", "The remaining notes are on the crystal's structure and ground state.", "The gap in r²SCAN+rVV10 is typically 20 to 30% too narrow, by our tests."], "values": {"r²SCAN_gap_without_the_coupling_eV": 3.28, "r²SCAN_gap_with_the_coupling_eV": 3.28, "valence_top_at": "zone-boundary point k = (0, 0.5, 0)", "conduction_bottom_at": "zone-boundary point k = (0, 0, 0.5)", "valence_spin_splitting_meV": 0, "valence_spin_splitting_coefficient_α_eV_Å": 0, "conduction_spin_splitting_meV": 0, "conduction_spin_splitting_coefficient_α_eV_Å": 0}, "structure": {"cell": {"a": 7.271, "b": 7.581, "c": 9.31, "alpha": 99.72, "beta": 96.35, "gamma": 110.29}, "sites": [["Zn", "1a", 0, 0, 0], ["C", "2i", 0.0747, 0.0737, 0.3362], ["C", "2i", 0.1166, 0.3416, 0.2793], ["C", "2i", 0.2577, 0.7154, 0.5052], ["C", "2i", 0.2728, 0.5456, 0.5329], ["C", "2i", 0.3587, 0.8871, 0.6087], ["C", "2i", 0.3827, 0.5451, 0.6649], ["C", "2i", 0.4041, 0.9262, 0.158], ["C", "2i", 0.4768, 0.8906, 0.7395], ["C", "2i", 0.484, 0.7177, 0.767], ["O", "2i", 0.1919, 0.2392, 0.9229], ["N", "2i", 0.0501, 0.1545, 0.2196], ["N", "2i", 0.1529, 0.199, 0.4633], ["N", "2i", 0.1701, 0.7025, 0.9981], ["N", "2i", 0.1792, 0.3705, 0.4255], ["N", "2i", 0.2347, 0.8898, 0.0629], ["N", "2i", 0.294, 0.6295, 0.0501], ["N", "2i", 0.4437, 0.7656, 0.1512], ["H", "2i", 0.0289, 0.9203, 0.3255], ["H", "2i", 0.1234, 0.4528, 0.2194], ["H", "2i", 0.1677, 0.7136, 0.4037], ["H", "2i", 0.2249, 0.3763, 0.9699], ["H", "2i", 0.3115, 0.2332, 0.8857], ["H", "2i", 0.3486, 1.0198, 0.5872], ["H", "2i", 0.3917, 0.4118, 0.6857], ["H", "2i", 0.4284, 0.2814, 0.131]], "relaxed_in": "r²SCAN+rVV10", "starting_structure": "a measured one from the Crystallography Open Database"}, "ground_state": {"method": "r²SCAN+rVV10", "program": "dft", "energy_above_hull_meV_per_atom": 235, "magnetic_order": "none"}, "notes_on_the_results": {"notes": ["Without the coupling, neither edge is a threefold level that lies clear of the other bands, so no split-off energy is given."]}, "run_times": {"this_property": ["r²SCAN single point, 2 runs (51 atoms): 8 s (24 k-points) and 21 s (100 k-points) on 16 vCPUs (AMD EPYC).", "r²SCAN single point with band energies, 2 runs (51 atoms, 24 k-points): 15 s (bands at 53 k-points) and 26 s (bands at 107 k-points) on 16 vCPUs (AMD EPYC).", "r²SCAN+SOC single point with band energies (51 atoms, 24 k-points, with a search for the band edges over many further k-points): 34 s on 16 vCPUs (AMD EPYC).", "Together these used 28 vCPU-minutes."]}}